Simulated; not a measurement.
{"formula": "Ce3ZnAlS7", "space_group": "P6_3", "property": "electric field gradients and quadrupole couplings", "method": {"name": "r²SCAN", "program": "dft", "known_error": "In our tests on 74 crystals, none a known magnet or with a U, 83 quadrupole couplings lay typically 10% from the measured ones, but small ones can be far off, and in four salts with nearly degenerate d orbitals Fe's Mössbauer splittings were mostly 1.6 to 3 times too large."}, "notes": ["The gradients are for atoms at rest. Vzz is the tensor's principal value of largest size. A coupling is the size of eQVzz/h, for the isotope's tabulated quadrupole moment Q (Stone, IAEA, INDC(NDS)-0833, 2021). A site's number counts its element's sites in the structure's order.", "Spin–orbit coupling is left out, which can move the gradients at and beside Ce. In our tests it moved some heavy elements' by next to nothing, and Bi's in Bi₂Se₃ by over half.", "The gradients are those of the magnetic state, whose order, uneven filling of the orbitals or slight distortion can give a site a gradient or an asymmetry that the structure's symmetry forbids. Where it makes a site's atoms differ, the largest is given. An NQR line leaves out the hyperfine field of that order, which would split it.", "The remaining notes are on the crystal's structure and ground state.", "r²SCAN leaves the 4f electron of trivalent Ce at the Fermi level, which can make an insulator a metal. A partly filled 4f shell has several states in r²SCAN, and a calculation can end in one that is up to 0.1 eV per atom above the lowest.", "r²SCAN can choose the wrong magnetic order, or give one to a crystal that really has none."], "caution": "Some of these results are doubtful; see the notes after them.", "structure": {"cell": {"a": 10.173, "c": 6.102}, "sites": [["Ce", "6c", 0.1392, 0.3757, 0], ["Zn", "2a", 0, 0, 0.0753], ["Al", "2b", "1/3", "2/3", 0.4187], ["S", "2b", "1/3", "2/3", 0.7839], ["S", "6c", 0.0957, 0.2506, 0.5396], ["S", "6c", 0.1018, 0.5816, 0.2702]], "relaxed_in": "r²SCAN", "starting_structure": "a calculated one from the Materials Project"}, "values": {"sites": {"Ce": {"Vzz_1e21_V_per_m2": null}, "Zn": {"Vzz_1e21_V_per_m2": 16.1, "asymmetry": 0.0, "isotope": "67Zn", "quadrupole_coupling_size_MHz": 47.6, "highest_NQR_line_MHz": 14.3}, "Al": {"Vzz_1e21_V_per_m2": -0.37, "asymmetry": 0.0, "Vzz_axis": "along c (towards a neighbouring S)", "isotope": "27Al", "quadrupole_coupling_size_MHz": 1.31, "highest_NQR_line_MHz": 0.394}, "S1": {"Vzz_1e21_V_per_m2": 3.98, "asymmetry": 0.0, "isotope": "33S", "quadrupole_coupling_size_MHz": 6.67, "highest_NQR_line_MHz": 3.34}, "S2": {"Vzz_1e21_V_per_m2": 5.76, "asymmetry": 0.38, "isotope": "33S", "quadrupole_coupling_size_MHz": 9.67, "highest_NQR_line_MHz": 4.95}, "S3": {"Vzz_1e21_V_per_m2": 3.7, "asymmetry": 0.05, "isotope": "33S", "quadrupole_coupling_size_MHz": 6.21, "highest_NQR_line_MHz": 3.1}}}, "ground_state": {"method": "r²SCAN", "program": "dft", "energy_above_hull_meV_per_atom": 17, "magnetic_order": "ferromagnetic", "kind_of_order_is_decided_in_this_method": false}, "notes_on_the_results": {"notes": ["In 10²¹ V/m², Vzz comes out as +7.57 (asymmetry 0.91) at Ce. That isn't given as a value, since the f shell may be partly filled, and this calculation can't be relied on for which of its orbitals are filled.", "By Löwdin's projections, Al's p orbital along the axis of Vzz holds 0.57 electrons, and the two across it 0.55 each on average. These counts move charge from anions to cations, so they compare only between sites with like neighbours, and to about 0.03 electron. In our tests an imbalance of under 0.2 electron followed the gradient poorly.", "Where the asymmetry is near 1, Vzz's sign and axis say little.", "The remaining notes are on the crystal's structure and ground state.", "The crystal's relaxation moved far from the starting structure.", "The magnetic order is undecided, since the lowest states are too close to rank with confidence.", "Beside the open 4f shell of trivalent Ce, the gap in r²SCAN usually opens at the 4f levels, and one of this size was typically a third of HSE06's in our tests."]}, "run_times": {"this_property": ["r²SCAN single point with electric field gradients (24 atoms, 96 k-points, spin-polarised): 11 min on 16 vCPUs (AMD EPYC).", "r²SCAN single point (24 atoms, 96 k-points, spin-polarised): 12 min on 16 vCPUs (AMD EPYC).", "Together these used 6.1 vCPU-hours."]}}